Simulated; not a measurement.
{"material": "amorphous Sc₀.₈Zr₀.₂O₁.₆ on monolayer WSe₂", "family": "amorphous insulators on monolayer channels", "design": {"channel": "WSe2", "host": "Sc", "guest": "Zr", "share": 0.2, "nitrogen": 0}, "what": "one periodic stack of amorphous Sc₀.₈Zr₀.₂O₁.₆ and monolayer WSe₂, with two interfaces", "formula": "Sc40W12Zr10H8O84Se24", "method": "A stack is periodic, with one perfect trigonal prismatic sheet of 12 formula units between the two faces of a film of the insulator. The film was melted and quenched alone by the learned potential PET-MAD, with every mass set to 25 u, and four hydrogens on each face, which extra anions balance (two H₂O in an oxide). Restraints kept it within 21 Å, the anions apart, and each hydrogen on an anion near its face. That potential, with D3's dispersion, laid the sheet on the film and set the stack's height. Then r²SCAN+rVV10 relaxed its atoms for up to about eight steps at Γ, and r²SCAN at one other k-point lined up the sheet and the film's middle by the potentials at their atoms. The insulator's edges are medians over 6 cells of the glass alone, which PET-MAD quenched and r²SCAN relaxed. They are from PBE0 with 1/ε∞ of exact exchange, in one snapshot of PET-MAD's zero-point and 300 K vibrations. The sheet is cut from the 2H crystal, as r²SCAN+rVV10 relaxes that. Its edges are the free sheet's in HSE06, each moved as spin–orbit coupling moves r²SCAN's. The code is our DFT code, but for the crystal, the spin–orbit shifts and the glass's ε∞, which are VASP's.", "check_against_measurements": {"summary": "This method failed its check, against 20 barriers for holes by photoemission on MoS₂ and WS₂ of one or more layers. A change of insulator was 1.31 eV off (root mean square), where 0.5 was allowed and predicting no change gives 1.28. The values were 1.0 eV off, and the worst, one each of TiO₂ and ZnO, 2.5 eV. Three changes of channel on silica were 0.95 eV off, against 0.57. Six conduction edges by internal photoemission were from 0.4 eV too low to 1.4 eV too high. These figures are from before hydrogen was tethered to the anions in the melt. The channel's gap, which the barrier for electrons subtracts, is unchecked, as are the density, the permittivity and the bonds.", "properties": {}}, "caveats": ["The barriers rest on the dipoles of the film's faces, which the potential and the assumed amount of hydrogen set, and the standard errors leave that out. The potential feels no long-range field, and nothing keeps a film unpolarised. So a stack's barriers are for the film's middle, between faces whose own can differ by 2 eV. An insulator that is grown on a sheet may meet it quite differently, and its screening of the sheet's gap isn't included.", "A stack has a gap if r²SCAN gives it over 0.3 eV at its one k-point. The others are averaged in, and the mean is unsound if they are the majority.", "By our own rule, a cell is partly crystallised if its cations' strongest Bragg peak is over half a perfect crystal's. Glassy ones have 0.15 to 0.4 of it, and some lie between.", "The hybrid's gaps of these glasses can miss those of real films by about 2 eV either way. Silica's is 9.9 eV against a measured 8.9 (Afanas'ev and Stesmans, 2000).", "The quick quench leaves defects in some films, such as molecules of water, or silicon with under four anions."], "this_stack": {"electron_barrier_ev": 2.278, "hole_barrier_ev": 1.707, "r2scan_gap_at_one_k_point_ev": 2.29}, "mean_of_all_stacks": {"electron_barrier_ev": 1.737, "hole_barrier_ev": 2.249, "percent_with_a_gap": 100.0}, "partly_crystallised": false, "strongest_bragg_peak_of_the_cations": 0.302, "closest_pair_across_without_hydrogen": {"atoms": "Se–O", "angstrom": 3.1}, "hydrogens_on_no_anion": 0, "quench_ps": 14.1, "structure_from_learned_potential": {"lattice_angstrom": [[11.424, 0.0, 0.0], [-5.712, 9.894, 0.0], [0.0, 0.0, 25.61]], "sites_fractional": [["W", 0.1759, 0.6681, 0.0481], ["Se", 0.842, 0.3345, 0.9822], ["Se", 0.843, 0.3343, 0.1124], ["W", 0.343, 0.001, 0.0482], ["Se", 0.0098, 0.6679, 0.9828], ["Se", 0.0091, 0.6675, 0.1131], ["W", 0.1777, 0.1683, 0.0476], ["Se", 0.8429, 0.8338, 0.9828], ["Se", 0.8432, 0.8354, 0.1128], ["W", 0.3419, 0.5008, 0.0483], ["Se", 0.0099, 0.1677, 0.9826], ["Se", 0.0094, 0.168, 0.1104], ["W", 0.5093, 0.8366, 0.0485], ["Se", 0.1772, 0.5024, 0.9827], ["Se", 0.1749, 0.5005, 0.1128], ["W", 0.5093, 0.3343, 0.048], ["Se", 0.1762, 0.0009, 0.9835], ["Se", 0.1761, 0.0013, 0.1129], ["W", 0.6775, 0.6686, 0.0483], ["Se", 0.3434, 0.3354, 0.9832], ["Se", 0.3429, 0.3345, 0.1129], ["W", 0.8414, 1.0, 0.0472], ["Se", 0.5098, 0.67, 0.9849], ["Se", 0.5096, 0.6683, 0.113], ["W", 0.676, 0.1678, 0.0476], ["Se", 0.3426, 0.8347, 0.9832], ["Se", 0.342, 0.8345, 0.1135], ["W", 0.8434, 0.5013, 0.0477], ["Se", 0.5089, 0.1679, 0.983], ["Se", 0.5099, 0.1681, 0.113], ["W", 0.0094, 0.834, 0.048], ["Se", 0.6764, 0.5014, 0.9831], ["Se", 0.6766, 0.5011, 0.1129], ["W", 0.0093, 0.3359, 0.047], ["Se", 0.6752, 0.0011, 0.9825], ["Se", 0.6773, 0.0024, 0.1129], ["O", 0.1548, 0.2472, 0.3318], ["O", 0.059, 0.0956, 0.7067], ["O", 0.6334, 0.856, 0.7532], ["O", 0.2513, 0.5798, 0.7409], ["O", 0.1228, 0.1492, 0.6097], ["O", 0.2943, 0.191, 0.4213], ["O", 0.8222, 0.6102, 0.5681], ["Sc", 0.751, 0.631, 0.4951], ["Sc", 0.7414, 0.8666, 0.3529], ["O", 0.9847, 0.347, 0.3391], ["Sc", 0.1358, 0.0756, 0.3677], ["O", 0.6109, 0.085, 0.654], ["Sc", 0.3785, 0.085, 0.8268], ["Zr", 0.2915, 0.5517, 0.4911], ["Sc", 0.4933, 0.624, 0.3887], ["Zr", 0.7367, 0.2963, 0.6867], ["O", 0.2835, 0.7136, 0.5212], ["O", 0.5872, 0.9963, 0.5019], ["O", 0.6253, 0.1456, 0.4031], ["O", 0.5443, 0.083, 0.8554], ["Sc", 0.5065, 0.6253, 0.5926], ["O", 0.3902, 0.9369, 0.7774], ["Sc", 0.815, 0.8291, 0.5886], ["O", 0.9261, 0.9573, 0.7925], ["O", 0.8046, 0.6737, 0.8231], ["O", 0.8395, 0.2961, 0.4728], ["Sc", 0.1243, 0.823, 0.4178], ["O", 0.0562, 0.9581, 0.4297], ["Sc", 0.3012, 0.4977, 0.6722], ["O", 0.9547, 0.1882, 0.2304], ["O", 0.7538, 0.4971, 0.7097], ["O", 0.3863, 0.846, 0.6803], ["Sc", 0.7701, 0.4143, 0.5691], ["Sc", 0.1393, 0.0124, 0.6555], ["O", 0.8694, 0.2103, 0.7013], ["Zr", 0.6877, 0.2547, 0.8136], ["O", 0.7487, 0.8575, 0.43], ["O", 0.408, 0.4836, 0.5239], ["O", 0.0978, 0.6449, 0.3919], ["Zr", 0.3449, 0.777, 0.3508], ["Zr", 0.4596, 0.3633, 0.4584], ["O", 0.4521, 0.9822, 0.3184], ["O", 0.178, 0.8799, 0.496], ["O", 0.6493, 0.2062, 0.5589], ["O", 0.6145, 0.555, 0.4344], ["O", 0.938, 0.1558, 0.4267], ["Sc", 0.4529, 0.6335, 0.7606], ["Sc", 0.97, 0.1667, 0.6427], ["O", 0.7979, 0.9823, 0.5305], ["O", 0.304, 0.5799, 0.3536], ["Sc", 0.5806, 0.49, 0.6791], ["O", 0.646, 0.399, 0.4986], ["Sc", 0.378, 0.9101, 0.4951], ["O", 0.9939, 0.8367, 0.6184], ["O", 0.8538, 0.3755, 0.7609], ["O", 0.5176, 0.2915, 0.8264], ["O", 0.2575, 0.1098, 0.7762], ["O", 0.4077, 0.4323, 0.6259], ["O", 0.0688, 0.2842, 0.778], ["Sc", 0.9666, 0.5072, 0.4533], ["O", 0.9415, 0.9902, 0.3282], ["O", 0.5356, 0.8055, 0.352], ["Sc", 0.1773, 0.398, 0.3802], ["Sc", 0.9883, 0.5354, 0.3309], ["Sc", 0.9899, 0.2598, 0.5018], ["Zr", 0.7049, 0.5065, 0.3654], ["Sc", 0.2254, 0.7505, 0.7367], ["Zr", 0.9648, 0.1692, 0.3043], ["Sc", 0.2201, 0.0803, 0.4868], ["O", 0.5363, 0.3302, 0.3816], ["O", 0.1141, 0.6927, 0.6098], ["Sc", 0.5581, 0.9435, 0.8104], ["Sc", 0.2595, 0.3094, 0.5693], ["O", 0.1884, 0.9022, 0.7106], ["O", 0.5975, 0.5811, 0.7647], ["Zr", 0.0246, 0.7361, 0.5451], ["Sc", 0.0832, 0.9193, 0.7759], ["O", 0.9357, 0.6663, 0.4633], ["O", 0.0981, 0.1557, 0.5048], ["O", 0.7878, 0.9728, 0.6367], ["Sc", 0.4174, 0.0336, 0.7026], ["O", 0.7505, 0.1099, 0.8069], ["O", 0.4872, 0.668, 0.6833], ["O", 0.504, 0.5268, 0.8795], ["O", 0.3808, 0.9714, 0.5713], ["Sc", 0.4636, 0.1721, 0.5899], ["O", 0.1011, 0.3799, 0.6601], ["Sc", 0.3306, 0.7879, 0.6027], ["Sc", 0.7774, 0.7774, 0.7672], ["O", 0.7603, 0.0705, 0.3326], ["Sc", 0.9327, 0.6507, 0.6636], ["Sc", 0.9246, 0.9886, 0.4704], ["O", 0.8868, 0.4395, 0.6348], ["O", 0.6507, 0.7099, 0.5353], ["Sc", 0.0763, 0.4914, 0.5972], ["O", 0.1904, 0.951, 0.8566], ["O", 0.184, 0.6993, 0.2928], ["O", 0.2222, 0.9689, 0.3562], ["O", 0.3366, 0.8738, 0.415], ["O", 0.458, 0.7403, 0.8306], ["O", 0.1481, 0.4002, 0.5452], ["Sc", 0.8976, 0.1089, 0.7651], ["O", 0.5854, 0.1973, 0.7428], ["Sc", 0.2108, 0.2428, 0.7515], ["O", 0.3448, 0.4445, 0.4257], ["Sc", 0.4284, 0.095, 0.3869], ["O", 0.2986, 0.5967, 0.6075], ["O", 0.1114, 0.4419, 0.4493], ["O", 0.3639, 0.4165, 0.7303], ["Zr", 0.6942, 0.0549, 0.5771], ["Sc", 0.5898, 0.876, 0.6746], ["Sc", 0.8224, 0.2318, 0.3958], ["O", 0.8379, 0.5543, 0.3073], ["O", 0.4283, 0.107, 0.4681], ["O", 0.3462, 0.1199, 0.6531], ["O", 0.6668, 0.6617, 0.3442], ["Sc", 0.6259, 0.8421, 0.4886], ["O", 0.6788, 0.6587, 0.6365], ["O", 0.775, 0.4463, 0.8407], ["Sc", 0.8933, 0.5788, 0.7762], ["O", 0.9192, 0.7574, 0.7294], ["O", 0.365, 0.2319, 0.5345], ["O", 0.8921, 0.218, 0.5792], ["O", 0.9766, 0.5213, 0.5343], ["O", 0.5421, 0.8371, 0.5939], ["Sc", 0.6316, 0.202, 0.4788], ["Zr", 0.6224, 0.4972, 0.8324], ["O", 0.0361, 0.6002, 0.7163], ["O", 0.9184, 0.8378, 0.5215], ["O", 0.0935, 0.733, 0.8016], ["O", 0.4557, 0.706, 0.4527], ["Sc", 0.0364, 0.4126, 0.7311], ["O", 0.8371, 0.4361, 0.3917], ["O", 0.6151, 0.3441, 0.6324], ["H", 0.9685, 0.1846, 0.1935], ["H", 0.1698, 0.7639, 0.2739], ["H", 0.408, 0.9959, 0.289], ["H", 0.6701, 0.0533, 0.3237], ["H", 0.3912, 0.6955, 0.8574], ["H", 0.1504, 0.9533, 0.8894], ["H", 0.1253, 0.7722, 0.8359], ["H", 0.5151, 0.5962, 0.9037]]}, "structure_after_r2scan": {"lattice_angstrom": [[11.424, 0.0, 0.0], [-5.712, 9.894, 0.0], [0.0, 0.0, 25.61]], "sites_fractional": [["W", 0.1109, 0.6522, 0.0295], ["Se", 0.7771, 0.3171, 0.9633], ["Se", 0.777, 0.3188, 0.0942], ["W", 0.2775, 0.9848, 0.03], ["Se", 0.9454, 0.6533, 0.9637], ["Se", 0.9433, 0.6503, 0.0947], ["W", 0.1108, 0.1537, 0.0306], ["Se", 0.7779, 0.82, 0.9641], ["Se", 0.7762, 0.8176, 0.0955], ["W", 0.2768, 0.4842, 0.0297], ["Se", 0.9438, 0.1512, 0.9646], ["Se", 0.9433, 0.1529, 0.0949], ["W", 0.4438, 0.8192, 0.03], ["Se", 0.1108, 0.4854, 0.9641], ["Se", 0.1102, 0.485, 0.0947], ["W", 0.4423, 0.3172, 0.0293], ["Se", 0.1083, 0.9857, 0.9668], ["Se", 0.1099, 0.9847, 0.0952], ["W", 0.6117, 0.6535, 0.0293], ["Se", 0.2755, 0.3172, 0.9642], ["Se", 0.2784, 0.3194, 0.0955], ["W", 0.7772, 0.9845, 0.0302], ["Se", 0.4431, 0.6526, 0.9652], ["Se", 0.4443, 0.6518, 0.0948], ["W", 0.6104, 0.1518, 0.0291], ["Se", 0.2777, 0.8191, 0.9643], ["Se", 0.2769, 0.8182, 0.0952], ["W", 0.779, 0.4851, 0.0285], ["Se", 0.4422, 0.1505, 0.9641], ["Se", 0.4444, 0.1522, 0.0947], ["W", 0.9416, 0.8167, 0.0301], ["Se", 0.6105, 0.4849, 0.9644], ["Se", 0.6116, 0.4852, 0.0936], ["W", 0.9435, 0.3186, 0.0292], ["Se", 0.6114, 0.9845, 0.9646], ["Se", 0.6105, 0.9861, 0.095], ["O", 0.1732, 0.2521, 0.3349], ["O", 0.061, 0.0941, 0.7113], ["O", 0.7052, 0.9044, 0.7552], ["O", 0.2618, 0.5726, 0.7505], ["O", 0.1516, 0.1654, 0.6183], ["O", 0.3056, 0.2008, 0.4287], ["O", 0.8338, 0.6214, 0.5729], ["Sc", 0.7674, 0.6359, 0.4976], ["Sc", 0.7603, 0.8707, 0.3554], ["O", 0.0023, 0.3498, 0.342], ["Sc", 0.1544, 0.0834, 0.3737], ["O", 0.6256, 0.1102, 0.6556], ["Sc", 0.3975, 0.089, 0.8253], ["Zr", 0.3091, 0.5562, 0.4927], ["Sc", 0.5112, 0.6259, 0.3912], ["Zr", 0.7564, 0.31, 0.6904], ["O", 0.3147, 0.72, 0.5275], ["O", 0.6058, 0.0031, 0.5067], ["O", 0.6458, 0.1469, 0.4073], ["O", 0.5572, 0.0796, 0.8563], ["Sc", 0.5184, 0.6279, 0.5906], ["O", 0.4026, 0.9376, 0.7782], ["Sc", 0.8328, 0.843, 0.5894], ["O", 0.9586, 0.9688, 0.8041], ["O", 0.7758, 0.6908, 0.8535], ["O", 0.8596, 0.3008, 0.4762], ["Sc", 0.144, 0.8297, 0.4233], ["O", 0.076, 0.9638, 0.4354], ["Sc", 0.3218, 0.502, 0.6798], ["O", 0.987, 0.1923, 0.23], ["O", 0.7824, 0.5135, 0.7095], ["O", 0.4065, 0.8422, 0.6865], ["Sc", 0.7848, 0.4255, 0.5759], ["Sc", 0.1595, 0.0231, 0.6628], ["O", 0.8846, 0.2165, 0.7058], ["Zr", 0.7052, 0.2624, 0.8198], ["O", 0.7701, 0.8661, 0.4326], ["O", 0.425, 0.4866, 0.527], ["O", 0.1129, 0.6502, 0.3965], ["Zr", 0.3635, 0.7792, 0.3561], ["Zr", 0.476, 0.3663, 0.4631], ["O", 0.4638, 0.9816, 0.3218], ["O", 0.1976, 0.884, 0.5027], ["O", 0.6718, 0.2169, 0.5625], ["O", 0.6312, 0.5575, 0.4369], ["O", 0.9646, 0.165, 0.4307], ["Sc", 0.4347, 0.5796, 0.7794], ["Sc", 0.9882, 0.1753, 0.648], ["O", 0.8127, 0.9853, 0.5341], ["O", 0.3206, 0.582, 0.3572], ["Sc", 0.6095, 0.5183, 0.6858], ["O", 0.6663, 0.4071, 0.5023], ["Sc", 0.3975, 0.9164, 0.5002], ["O", 0.0136, 0.8526, 0.6225], ["O", 0.8651, 0.3782, 0.7656], ["O", 0.5325, 0.2914, 0.8371], ["O", 0.2697, 0.098, 0.7722], ["O", 0.4369, 0.4485, 0.6323], ["O", 0.0738, 0.2797, 0.785], ["Sc", 0.9823, 0.5126, 0.4581], ["O", 0.9617, 0.9974, 0.3318], ["O", 0.5543, 0.8091, 0.3552], ["Sc", 0.1937, 0.3999, 0.3844], ["Sc", 0.005, 0.5384, 0.335], ["Sc", 0.0091, 0.2666, 0.5078], ["Zr", 0.7199, 0.5056, 0.3687], ["Sc", 0.2495, 0.7501, 0.7429], ["Zr", 0.9865, 0.174, 0.3052], ["Sc", 0.2379, 0.0858, 0.4932], ["O", 0.5514, 0.3285, 0.3858], ["O", 0.1345, 0.7018, 0.6155], ["Sc", 0.5843, 0.9579, 0.8072], ["Sc", 0.2789, 0.3164, 0.5743], ["O", 0.1641, 0.8677, 0.711], ["O", 0.6231, 0.5741, 0.7725], ["Zr", 0.038, 0.7418, 0.5505], ["Sc", 0.0971, 0.9119, 0.7834], ["O", 0.9533, 0.673, 0.4681], ["O", 0.1159, 0.1615, 0.5125], ["O", 0.8099, 0.9837, 0.6393], ["Sc", 0.4553, 0.0381, 0.704], ["O", 0.7751, 0.1255, 0.8155], ["O", 0.506, 0.6544, 0.7072], ["O", 0.4387, 0.4948, 0.8548], ["O", 0.4098, 0.9786, 0.5762], ["Sc", 0.4875, 0.1786, 0.5972], ["O", 0.121, 0.3874, 0.6657], ["Sc", 0.356, 0.7961, 0.609], ["Sc", 0.7913, 0.789, 0.7888], ["O", 0.7815, 0.0747, 0.335], ["Sc", 0.9904, 0.697, 0.6757], ["Sc", 0.9437, 0.9954, 0.4749], ["O", 0.9039, 0.4321, 0.6376], ["O", 0.6673, 0.717, 0.5361], ["Sc", 0.0938, 0.4991, 0.603], ["O", 0.2122, 0.9572, 0.8584], ["O", 0.1995, 0.6986, 0.2981], ["O", 0.2435, 0.9791, 0.3625], ["O", 0.3545, 0.8766, 0.4203], ["O", 0.4871, 0.7562, 0.8293], ["O", 0.1691, 0.4114, 0.5501], ["Sc", 0.8999, 0.0984, 0.7681], ["O", 0.6016, 0.1967, 0.7509], ["Sc", 0.2077, 0.229, 0.7602], ["O", 0.3624, 0.4499, 0.4294], ["Sc", 0.4516, 0.0995, 0.3908], ["O", 0.3256, 0.6049, 0.616], ["O", 0.1286, 0.4496, 0.4528], ["O", 0.362, 0.3997, 0.7389], ["Zr", 0.7093, 0.0596, 0.5829], ["Sc", 0.6283, 0.8408, 0.679], ["Sc", 0.8437, 0.235, 0.3998], ["O", 0.8517, 0.5519, 0.3105], ["O", 0.4474, 0.1153, 0.4712], ["O", 0.3634, 0.1107, 0.6592], ["O", 0.6868, 0.6657, 0.3477], ["Sc", 0.6442, 0.8507, 0.4895], ["O", 0.6872, 0.6981, 0.6429], ["O", 0.7891, 0.4639, 0.8419], ["Sc", 0.9061, 0.5739, 0.7784], ["O", 0.92, 0.7517, 0.7487], ["O", 0.3842, 0.2361, 0.541], ["O", 0.9112, 0.2192, 0.5821], ["O", 0.9946, 0.5315, 0.5396], ["O", 0.5626, 0.8403, 0.6011], ["Sc", 0.6525, 0.2097, 0.4835], ["Zr", 0.6284, 0.501, 0.8434], ["O", 0.0559, 0.5993, 0.7229], ["O", 0.9386, 0.8466, 0.5246], ["O", 0.1068, 0.7276, 0.8091], ["O", 0.4739, 0.7107, 0.4542], ["Sc", 0.0489, 0.4078, 0.7376], ["O", 0.8532, 0.4397, 0.396], ["O", 0.6344, 0.3581, 0.6365], ["H", 0.9885, 0.1725, 0.1938], ["H", 0.1907, 0.7587, 0.2742], ["H", 0.4061, 0.9917, 0.297], ["H", 0.6913, 0.0589, 0.3273], ["H", 0.4214, 0.7368, 0.8566], ["H", 0.1682, 0.9837, 0.8842], ["H", 0.1371, 0.7602, 0.8441], ["H", 0.4346, 0.5517, 0.8817]]}, "definitions": "The barrier for holes is the channel's valence edge less the insulator's, and that for electrons is the insulator's conduction edge less the channel's. By our own rule, the glass's valence edge passes over one filled level for every 20 anions, which in oxides usually puts it 0.2 to 0.7 eV under the highest, and with nitrogen can put it further. Its conduction edge passes over up to as many empty levels that are spread over fewer than ten atoms.", "run_times": ["r²SCAN and HSE06 on the channel in our DFT code, 2 runs (3 to 12 atoms): 24 to 45 s each on 16 vCPUs (AMD EPYC, Intel Xeon).", "melt, quench and vibrations of the glass with PET-MAD, 6 runs (104 atoms): 4,457 to 4,699 s each on 4 vCPUs (AMD EPYC).", "r²SCAN relaxation of the glass in our DFT code, 6 runs (104 atoms): 127 to 470 s each on 16 vCPUs (AMD EPYC, Intel Xeon).", "levels of the glass in our DFT code, once with HSE06 and twice with dielectric-dependent PBE0, 6 runs (104 atoms): 220 to 714 s each on 16 vCPUs (AMD EPYC, Intel Xeon).", "melt and quench of the film with PET-MAD, 16 runs (142 atoms): 1,875 to 2,496 s each on 4 vCPUs (AMD EPYC).", "relaxation of the sheet on the film with PET-MAD and D3, 16 runs (178 atoms): 267 to 753 s each on 4 vCPUs (AMD EPYC, Intel Xeon).", "r²SCAN+rVV10 relaxation of the stack in our DFT code, 16 runs (178 atoms): 90 to 401 s each on 16 vCPUs (AMD EPYC, Intel Xeon)."]}